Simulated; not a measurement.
{"formula": "ZrO2", "space_group": "P4_2/nmc", "property": "point defect", "of": {"defect": "Mo on Zr's site"}, "method": {"name": "r²SCAN supercell at one k-point, searched from several starting structures in PBEsol, corrected for its size, and set against HSE06's band edges, with the energies of the states that are stable or nearly so from a larger supercell of 144 atoms", "program": "VASP 6.6.1, with our DFT code for the band edges and the permittivity, and pydefect 0.10.1 for the correction", "known_error": "Twenty-nine levels of Ti to Cu, nearly all in tetrahedral semiconductors, were 0.2 eV from measured ones on average, but both in gaps of over 3.5 eV were 0.8 too high; formation energies were 0.5 eV off for Schottky and Frenkel pairs, nearly all in halides, and a like calculation of neutral oxygen vacancies was 0.8 eV off; those tests had no larger supercell and no 4d or 5d guest."}, "notes": ["Charges from +2 to −2 were calculated, in a supercell of 60 atoms whose images lie 9.6 Å apart. There, at one mean-value k-point, away from Γ, VASP relaxed 20 defect structures with PBEsol, and then, with r²SCAN, the best at each charge that the defect held. A relaxation stops, often at its first step in the second functional, once it is predicted to gain under 4 meV more in the first or 8 meV in the second, and that gain is counted. One that runs out of steps may have up to 50 meV left. The size correction (after Kumagai and Oba) uses a static permittivity of 18 to 75 by axis.", "Where Mo has a partly filled d or f shell, its levels are less sure, since r²SCAN misplaces such a shell.", "The remaining notes are on the crystal's structure and ground state.", "The gap in r²SCAN is typically 20 to 30% too narrow, by our tests."], "caution": "Some of these results are doubtful; see the notes after them.", "structure": {"origin_choice": 2, "cell": {"a": 3.601, "c": 5.228}, "sites": [["Zr", "2a", 0.75, 0.25, 0.75], ["O", "4d", 0.25, 0.25, 0.0532]], "relaxed_in": "r²SCAN", "starting_structure": "a calculated one from the Materials Project"}, "values": {"host_band_gap_eV": 5.71, "stable_charges": [2, 1, 0, -1, -2], "transition_levels": [{"charges": "+2/+1", "above_valence_band_eV": 2.89, "below_conduction_band_eV": 2.81}, {"charges": "+1/0", "above_valence_band_eV": 3.15, "below_conduction_band_eV": 2.55}, {"charges": "0/-1", "above_valence_band_eV": 5.09, "below_conduction_band_eV": 0.61}, {"charges": "-1/-2", "above_valence_band_eV": 5.37, "below_conduction_band_eV": 0.34}], "formation_energy_with_fermi_level_at_valence_band_top_eV": {"+2": -5.13, "+1": -2.23, "0": 0.92, "-1": 6.01, "-2": 11.38}, "formation_energy_with_fermi_level_in_mid_gap_eV": 0.58, "growth_for_these_energies": {"favours_the_defect": "most", "chemical_potentials_from_elements_at_0_K_eV": {"Mo": -2.08, "Zr": -6.9}, "in_equilibrium_with": ["solid MoO₂ from the Materials Project"]}, "unpaired_electrons": {"+2": 0, "+1": 1, "0": 2, "-1": 1, "-2": 0}, "capture_of_a_carrier": {"charge_before": 1, "captures": "hole", "zero_phonon_line_eV": 2.89, "relaxation_energy_eV": 0.96, "mean_phonon_energy_meV": 73, "huang_rhys_factor": 13.1, "classical_barrier_to_nonradiative_capture_eV": 0.97, "emission_peak_if_radiative_eV": 1.93, "emission_width_at_300_K_eV": 0.66}}, "ground_state": {"method": "r²SCAN", "program": "our DFT code", "energy_above_hull_meV_per_atom": 27, "magnetic_order": "none"}, "notes_on_the_results": {"notes": ["Aligned by the mean electrostatic potential, HSE06's valence-band top lies 0.73 eV below r²SCAN's, and its conduction-band bottom 0.39 eV above r²SCAN's, whose gap is 4.59 eV with the supercell's settings. Unless it is said below, a deep level stays put while those edges move, so its depth changes by that edge's shift.", "With r²SCAN, VASP also relaxed the states that are stable or nearly so in a larger supercell, of 144 atoms whose images lie 12.7 Å apart, and corrected them likewise. That changed their energies by +0.24 eV at +2, +0.08 eV at +1, +0.01 eV at 0, +0.01 eV at −1 and +0.05 eV at −2. The results include those changes, while the structures, the relaxation that follows a capture and any other state's energy are the first cell's. Counting from the valence-band top, the first cell alone gave (+2/+1) at 3.05 eV; (+1/0) at 3.22 eV; (0/−1) at 5.09 eV; (−1/−2) at 5.33 eV. A still larger cell might move (+2/+1) and the formation energy by up to as much again, either way.", "At a charge of +2, it has 8 O at 1.81 to 2.56 Å, where Zr had 8 O at 2.07 to 2.40 Å. At a charge of +1, with one unpaired electron and 88% of the atoms' spin on one Mo, it has 8 O at 1.89 to 2.53 Å, where Zr had 8 O at 2.07 to 2.40 Å. At a charge of 0, with two unpaired electrons and 91% of the atoms' spin on one Mo, it has 8 O at 2.01 to 2.42 Å, where Zr had 8 O at 2.07 to 2.40 Å. At a charge of −1, with one unpaired electron and 92% of the atoms' spin on one Mo, it has 8 O at 2.10 to 2.44 Å, where Zr had 8 O at 2.07 to 2.40 Å. At a charge of −2, it has 7 O at 2.09 to 2.40 Å, where Zr had 8 O at 2.07 to 2.40 Å (of which 1 O is now 2.99 Å away), and lies 0.3 Å off the site.", "At a charge of +1 the defect can capture a hole from the valence-band top, which frees 2.89 eV. The atoms then move, by 1.9 amu^½ Å in mass-weighted distance, and give 0.96 eV to phonons, so the emission peaks at 1.93 eV. Of that relaxation, 0.41 eV is the correction for the cell's size, mostly for the ions' polarisation beyond it. The motion and its forces are only those within the cell. By the forces that set off that motion, the phonons' mean energy is 73 meV, and so the Huang–Rhys factor is 13. That makes the band 0.62 eV wide at half its height in the cold, and 0.66 eV at 300 K. The two states' parabolas cross 0.97 eV up, which is the classical barrier to capture without light. Any error in HSE06's gap passes into these energies. Stiff modes rule the phonons' mean energy, so the Huang–Rhys factor is a lower bound. This isn't the light of a transition within Mo's own d or f shells, which wasn't calculated. The hole is taken from its band's edge, though by this method it first traps itself in this crystal, by 0.48 eV, which would lower the zero-phonon line by as much. In our tests in GaN, this method's emission peaks were 0.15 to 0.9 eV too low.", "O₂ is taken as no richer than at 1000 K and 1 bar, and all else is at 0 K. With the Fermi level less than 2.56 eV above the valence-band top, or less than 0.02 eV below the conduction-band bottom, its energy is below zero, so it would form until it had pushed the Fermi level back.", "The level (−1/−2) lies inside r²SCAN's own conduction band, and would leave the gap if it moved with that edge to HSE06's. Each charge's spin was chosen at a k-point that splits degenerate levels, and in PBEsol unless another came close there, so a higher one may be the true one. Only the nearest neighbours are listed, so longer bonds may be left out. HSE06 often makes so wide a gap too narrow, by a few tenths of an eV or, in the widest, by over 2 eV, so levels may lie further from one edge or both than is given, and one just inside the true gap may be missed. The edges' error also passes into the formation energies of charged states, and of those with a shallow or localised carrier.", "The functionals r²SCAN, HSE06 and DD-RSH-CAM agree that this defect can turn positive (a donor level) or negative (an acceptor level), and that it is stable at a charge of +2, +1, 0, −1 and −2. A level counts here however deep it is, and needn't dope the crystal. Of the levels that can be compared, (0/−1) differs most: r²SCAN, HSE06 and DD-RSH-CAM put it 89%, 85% and 81% of the way up their gaps, and differ by 8% of the gap. These results aren't independent: each hybrid starts from r²SCAN's structures and spins and tries no other charge, and r²SCAN takes HSE06's band edges.", "Across a series of dopants on Zr's site in this crystal, r²SCAN, HSE06 and DD-RSH-CAM mostly agree on the trend of the levels that all three give as values. Among 11 dopants, 37 pairs of those levels have the same charges and lie at least 5% of the gap apart in some functional, and all three put 35 of these pairs in the same order. That leaves out any level that one of them doesn't settle, on which they may agree less. On whether a dopant can turn positive, negative, both or neither anywhere in the gap, they agree for 9 of the 9 whose stable charges all three give.", "The remaining notes are on the crystal's structure and ground state.", "The crystal lies 27 meV per atom above another structure of this formula, a measured one (COD 2300296) in space group P2_1/c."]}, "run_times": {"this_property": ["Our DFT code, r²SCAN single point (6 atoms, 150 k-points): 6 s on 4 vCPUs (Intel Xeon).", "Our DFT code, HSE06 single point with band energies (6 atoms, 72 k-points, bands at 4 k-points): 11 s on 16 vCPUs (AMD EPYC).", "Our DFT code, r²SCAN single point with band energies (6 atoms, 256 k-points, bands at 4 k-points): 9 s on 4 vCPUs (Intel Xeon).", "Our DFT code, r²SCAN DFPT Γ-point phonons, permittivity and Born charges with their ground state (6 atoms, 150 k-points, further k-points of its own for the field's response): 19 s on 4 vCPUs (AMD EPYC).", "pydefect, finite-size charge corrections, 24 runs: 1 to 3 s each on 4 vCPUs (AMD EPYC), summing to 55 s.", "Its runs, timed or not, include those on the perfect crystal, and any on an element, but not those behind its hull of competing phases."]}}